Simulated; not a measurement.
{"material": "amorphous Ag₁₈Te₈₂", "nominal_atomic_percent": {"Ag": 18.0, "Te": 82.0}, "how_its_cells_were_made": "The learned potential PET-MAD-S 1.6 cooled 6 melts of about 100 atoms (starting temperature 800 to 900 K) at 6.6 to 7.4 K/ps, under 1 GPa and with its pressure corrected to DFT's, to 45% of their starting temperature, and then to 300 K in a few ps. VASP, in r²SCAN+rVV10 without spin, then relaxed each glass's atoms and volume at 0 K. The melts were cooled under a load, which was chosen to bring six trial glasses near their measured densities. So fast a quench leaves more disorder than a real glass has, and the composition may really crystallise or unmix.", "cells": 6, "density": {"method": "The volume that VASP's r²SCAN+rVV10 gave after the learned potential's quench.", "known_error": "It was about 4% under the measured density in 32 chalcogenide glasses and films.", "g_per_cm3": 6.46}, "thermal_conductivity": {"method": "Calculated by the harmonic theory of Allen and Feldman, in r²SCAN+rVV10 without spin, by our plane-wave PAW DFT code. That relaxed each cell's atoms again at its volume, to 0.003 eV/Å, and found its force constants by perturbation theory, at 420 eV and Γ. They were interpolated to 4×4×4 wavevectors. The long-ranged forces of the Born charges are left out in every cell, where the filled and empty levels at that k-point, which may be a defect's, lie within 0.5 eV, and the levels there are smeared by 0.05 eV. A mode's diffusivity sums its couplings to the others by the heat flux, and we gave that sum's delta function a Gaussian's standard deviation of 0.26 to 0.27 meV, which is four spacings of the lower half of the modes. The modes have Bose–Einstein statistics, and the structure is frozen at every temperature. Anharmonicity, the long free paths of sound waves, any electrons' heat and a film's interfaces are left out.", "known_error": "It usually reads low, and it failed its check on changes. For about 35 chalcogenide glasses and films at room temperature, it gave a median of about 0.75 of the measured value, and 0.6 to 1.15 for eight in ten. Most bulk selenides read about 0.7, as did Ge₂Sb₂Te₅, the best-measured film, while one laboratory's films and two Te-rich glasses mostly read high. It followed the changes among bulk Ge–Ga–Se glasses, but among like tellurides it did worse than assuming none. Other temperatures are unchecked, and many such glasses soften or crystallise below 600 K.", "numerical_tests": "In tests on about ten chalcogenide cells, another k-point moved the value at 300 K by up to 4%, and the recommended 500 eV by about 1% at most. Leaving out the Born charges' forces lowered it by 2 to 6%. VASP's force constants, with our own sum, gave 7% more in one cell. Twice the atoms moved GeSe₂'s by −1 ± 3%.", "at_300_k_w_per_m_k": 0.175, "its_standard_error_over_the_cells": 0.004, "by_cell_at_300_k_w_per_m_k": {"1": 0.188, "2": 0.165, "3": 0.187, "4": 0.167, "5": 0.179, "6": 0.168}, "thermal_diffusivity_at_300_k_mm2_per_s": 0.137, "by_temperature_w_per_m_k": {"100 K": 0.165, "150 K": 0.171, "200 K": 0.174, "250 K": 0.175, "300 K": 0.175, "400 K": 0.176, "500 K": 0.176, "600 K": 0.176}}, "minimum_thermal_conductivity": {"method": "Cahill and Pohl's formula, for comparison, with the speeds of sound from Voigt's averages of VASP's r²SCAN+rVV10 elastic constants. For those a learned potential proposed how the ions follow a strain.", "known_error": "It reads high. For about 35 chalcogenides, the value at 300 K was a median 1.3 times the measured one, and 1.1 to 2.1 for eight in ten. Such cells' Young's moduli average about 14% under the measured ones, so the speeds are probably a little low.", "longitudinal_and_transverse_speeds_km_per_s": [2.47, 1.28], "at_300_k_w_per_m_k": 0.27, "at_high_temperature_w_per_m_k": 0.28}, "thermodynamics": {"method": "Our harmonic sums over the same r²SCAN+rVV10 modes of our DFT code, at constant volume.", "known_error": "They weren't checked against measurements. They leave out anharmonicity, expansion, the glass transition and the configurational entropy.", "heat_capacity_j_per_g_k": {"100 K": 0.175, "150 K": 0.188, "200 K": 0.194, "250 K": 0.196, "300 K": 0.198, "400 K": 0.199, "500 K": 0.2, "600 K": 0.2}, "vibrational_entropy_at_300_k_j_per_k_and_mole_of_atoms": 51.9, "zero_point_energy_mev_per_atom": 15.6}, "vibrations": {"method": "Our sums over the same harmonic r²SCAN+rVV10 modes and Allen–Feldman diffusivities of our DFT code, with the cells pooled. A participation ratio is 1 where all atoms share a mode's energy equally.", "known_error": "They weren't checked against measurements. In four cells of various glasses, VASP's wavenumbers agreed within about 5 cm⁻¹ (root mean square). So small a cell describes the lowest band poorly, and overstates a localised mode's participation ratio.", "columns": ["per cent of the modes", "their mean diffusivity in mm²/s", "per cent of the conductivity at 300 K", "their mean participation ratio at Γ"], "by_wavenumber_per_cm": {"0 to 20": [3.6, 0.434, 11.4, 0.4], "20 to 40": [14.6, 0.253, 27.3, 0.49], "40 to 60": [17.4, 0.189, 24.3, 0.51], "60 to 80": [14.6, 0.14, 15.0, 0.44], "80 to 100": [13.1, 0.098, 9.4, 0.36], "100 to 120": [13.0, 0.071, 6.7, 0.31], "120 to 140": [10.8, 0.047, 3.6, 0.25], "140 to 160": [9.5, 0.03, 2.0, 0.17], "160 to 180": [3.4, 0.01, 0.2, 0.06], "180 to 200": [0.1, 0.0, 0.0, 0.03]}}, "run_times": ["r²SCAN+rVV10 relaxation, perturbation theory and Allen–Feldman sums in our DFT code, 6 runs (100 atoms): 4,338 to 5,162 s each on 16 vCPUs (AMD EPYC)."]}